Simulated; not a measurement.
{"material": "amorphous Ta₀.₉La₀.₁O₂.₄ on GaN", "family": "amorphous insulators on GaN and silicon carbide", "design": {"channel": "GaN", "host": "Ta", "guest": "La", "share": 0.1, "nitrogen": 0}, "what": "one periodic stack of amorphous Ta₀.₉La₀.₁O₂.₄ and GaN(0001), with two interfaces", "formula": "Ga120La3Ta27H18N120O81", "method": "Quenched from the melt with the learned potential PET-MAD, and partly relaxed in r²SCAN with the channel's inner planes held. The barriers use this stack's line-up, HSE06 edges for the channel, and dielectric-dependent PBE0 edges for the vibrating glass. The channel is two mirrored halves, whose backs are capped with hydrogen and face each other across a gap.", "check_against_measurements": {"summary": "Barriers for holes were compared with 18 photoemission values from three groups, mostly of simple oxides on GaN. A change of insulator within one group's values was 0.63 eV off, against 1.03 eV for predicting no change, but among the metal oxides alone it was hardly better than predicting no change. Barriers for electrons failed the same check (1.6 eV off, no better than no change), and oxynitrides, the interface's own dipole and the other properties are unchecked.", "properties": {"barrier for holes": {"bar": "missed, with an error in a change of 0.63 eV, where 0.5 was allowed and predicting no change gives 1.03", "least_change_taken_as_resolved": "0.65 eV"}}, "failed": {"barrier for electrons": "an error in a change of 1.63 eV, against a bar of 0.50 and 1.60 for predicting no change"}}, "known_limit": "Against 12 measured cases on GaN and SiC, ten of this method's conduction edges were within about 0.8 eV, as often high as low. MgO's was about 3 eV too low, and that of an oxide of Al and Ti 1.5 eV too high. So a change in the barrier for electrons between insulators was no better than predicting none.", "caveats": ["By our own rule, a cell is partly crystallised if its cations' strongest Bragg peak is over half a perfect crystal's. Glassy ones have 0.15 to 0.4 of it, and some lie between.", "The hybrid's gaps of these glasses can miss those of real films by about 2 eV either way. Silica's is 9.9 eV against a measured 8.9 (Afanas'ev and Stesmans, 2000), and MgO's barriers on GaN are 2.3 eV for holes and 0.1 for electrons, against a measured 1.2 and 2.8 (Supardan and colleagues, 2019)."], "against_photoemission": "This very pair wasn't compared. In the check's Ta₂O₅ on GaN, the insulator's conduction edge over the channel's valence edge is 0.78 eV above one group's measured value, and the barrier for holes is 0.44 eV above one group's measured value. This design may miss by another amount.", "quench_ps": 13.8, "partly_crystallised": false, "strongest_bragg_peak_of_the_cations": 0.296, "barriers_ev": {"electrons": 0.873, "holes": 1.545}, "r2scan_gap_at_one_k_point_ev": 2.422, "largest_force_left_ev_angstrom": 0.292, "structure_from_learned_potential": {"lattice_angstrom": [[9.567, 5.524, 0.0], [-9.567, 5.524, 0.0], [0.0, 0.0, 45.026]], "sites_fractional": [["Ga", 0.9972, 0.5006, 0.6231], ["Ga", 0.1628, 0.833, 0.6217], ["Ga", 0.9873, 0.9958, 0.6254], ["Ga", 0.1652, 0.3392, 0.6247], ["Ga", 0.3295, 0.6685, 0.6223], ["Ga", 0.3291, 0.1666, 0.6251], ["Ga", 0.4999, 0.5023, 0.6216], ["Ga", 0.6582, 0.8302, 0.6201], ["Ga", 0.4923, 0.9968, 0.6233], ["Ga", 0.6626, 0.3354, 0.6237], ["Ga", 0.8334, 0.6677, 0.621], ["Ga", 0.8272, 0.1693, 0.6235], ["N", 0.1612, 0.6652, 0.6082], ["N", 0.3287, 0.0005, 0.6089], ["N", 0.1582, 0.1661, 0.6119], ["N", 0.3328, 0.5021, 0.609], ["N", 0.4926, 0.834, 0.6069], ["N", 0.4955, 0.3317, 0.609], ["N", 0.6675, 0.6676, 0.6075], ["N", 0.8261, 0.0022, 0.6094], ["N", 0.6591, 0.1664, 0.6098], ["N", 0.8308, 0.4985, 0.6083], ["N", 0.9974, 0.8376, 0.6087], ["N", 0.9968, 0.3334, 0.6094], ["Ga", 0.1659, 0.6663, 0.5652], ["Ga", 0.3332, 0.0004, 0.5657], ["Ga", 0.1655, 0.1665, 0.567], ["Ga", 0.3332, 0.5003, 0.5656], ["Ga", 0.4985, 0.8336, 0.5646], ["Ga", 0.4994, 0.3324, 0.5658], ["Ga", 0.6669, 0.6665, 0.5647], ["Ga", 0.8331, 0.0009, 0.5657], ["Ga", 0.6654, 0.1664, 0.566], ["Ga", 0.8331, 0.4993, 0.5653], ["Ga", 0.9999, 0.8345, 0.5654], ["Ga", 0.9999, 0.3335, 0.5659], ["N", 0.0, 0.5, 0.5513], ["N", 0.1667, 0.8333, 0.5513], ["N", 0.0, 0.0, 0.5513], ["N", 0.1667, 0.3333, 0.5513], ["N", 0.3333, 0.6667, 0.5513], ["N", 0.3333, 0.1667, 0.5513], ["N", 0.5, 0.5, 0.5513], ["N", 0.6667, 0.8333, 0.5513], ["N", 0.5, 0.0, 0.5513], ["N", 0.6667, 0.3333, 0.5513], ["N", 0.8333, 0.6667, 0.5513], ["N", 0.8333, 0.1667, 0.5513], ["Ga", 0.0, 0.5, 0.5078], ["Ga", 0.1667, 0.8333, 0.5078], ["Ga", 0.0, 0.0, 0.5078], ["Ga", 0.1667, 0.3333, 0.5078], ["Ga", 0.3333, 0.6667, 0.5078], ["Ga", 0.3333, 0.1667, 0.5078], ["Ga", 0.5, 0.5, 0.5078], ["Ga", 0.6667, 0.8333, 0.5078], ["Ga", 0.5, 0.0, 0.5078], ["Ga", 0.6667, 0.3333, 0.5078], ["Ga", 0.8333, 0.6667, 0.5078], ["Ga", 0.8333, 0.1667, 0.5078], ["N", 0.1667, 0.6667, 0.4936], ["N", 0.3333, 1.0, 0.4936], ["N", 0.1667, 0.1667, 0.4936], ["N", 0.3333, 0.5, 0.4936], ["N", 0.5, 0.8333, 0.4936], ["N", 0.5, 0.3333, 0.4936], ["N", 0.6667, 0.6667, 0.4936], ["N", 0.8333, 1.0, 0.4936], ["N", 0.6667, 0.1667, 0.4936], ["N", 0.8333, 0.5, 0.4936], ["N", 0.0, 0.8333, 0.4936], ["N", 1.0, 0.3333, 0.4936], ["Ga", 0.1667, 0.6667, 0.4501], ["Ga", 0.3333, 1.0, 0.4501], ["Ga", 0.1667, 0.1667, 0.4501], ["Ga", 0.3333, 0.5, 0.4501], ["Ga", 0.5, 0.8333, 0.4501], ["Ga", 0.5, 0.3333, 0.4501], ["Ga", 0.6667, 0.6667, 0.4501], ["Ga", 0.8333, 1.0, 0.4501], ["Ga", 0.6667, 0.1667, 0.4501], ["Ga", 0.8333, 0.5, 0.4501], ["Ga", 0.0, 0.8333, 0.4501], ["Ga", 1.0, 0.3333, 0.4501], ["N", 0.0, 0.5, 0.4359], ["N", 0.1667, 0.8333, 0.4359], ["N", 0.0, 0.0, 0.4359], ["N", 0.1667, 0.3333, 0.4359], ["N", 0.3333, 0.6667, 0.4359], ["N", 0.3333, 0.1667, 0.4359], ["N", 0.5, 0.5, 0.4359], ["N", 0.6667, 0.8333, 0.4359], ["N", 0.5, 0.0, 0.4359], ["N", 0.6667, 0.3333, 0.4359], ["N", 0.8333, 0.6667, 0.4359], ["N", 0.8333, 0.1667, 0.4359], ["Ga", 0.0, 0.5, 0.3924], ["Ga", 0.1667, 0.8333, 0.3924], ["Ga", 0.0, 0.0, 0.3924], ["Ga", 0.1667, 0.3333, 0.3924], ["Ga", 0.3333, 0.6667, 0.3924], ["Ga", 0.3333, 0.1667, 0.3924], ["Ga", 0.5, 0.5, 0.3924], ["Ga", 0.6667, 0.8333, 0.3924], ["Ga", 0.5, 0.0, 0.3924], ["Ga", 0.6667, 0.3333, 0.3924], ["Ga", 0.8333, 0.6667, 0.3924], ["Ga", 0.8333, 0.1667, 0.3924], ["N", 0.1667, 0.6667, 0.3782], ["N", 0.3333, 1.0, 0.3782], ["N", 0.1667, 0.1667, 0.3782], ["N", 0.3333, 0.5, 0.3782], ["N", 0.5, 0.8333, 0.3782], ["N", 0.5, 0.3333, 0.3782], ["N", 0.6667, 0.6667, 0.3782], ["N", 0.8333, 1.0, 0.3782], ["N", 0.6667, 0.1667, 0.3782], ["N", 0.8333, 0.5, 0.3782], ["N", 0.0, 0.8333, 0.3782], ["N", 1.0, 0.3333, 0.3782], ["H", 0.3333, 1.0, 0.3555], ["H", 0.1667, 0.1667, 0.3555], ["H", 0.3333, 0.5, 0.3555], ["H", 0.5, 0.8333, 0.3555], ["H", 0.6667, 0.6667, 0.3555], ["H", 0.6667, 0.1667, 0.3555], ["H", 0.8333, 0.5, 0.3555], ["H", 0.0, 0.8333, 0.3555], ["H", 1.0, 0.3333, 0.3555], ["Ga", 0.002, 0.4978, 0.0013], ["Ga", 0.162, 0.8288, 0.0009], ["Ga", 0.9984, 0.0016, 0.9973], ["Ga", 0.1699, 0.334, 1.0], ["Ga", 0.3333, 0.6697, 0.0022], ["Ga", 0.3339, 0.1584, 0.996], ["Ga", 0.4992, 0.5008, 0.9987], ["Ga", 0.6641, 0.8328, 0.0027], ["Ga", 0.5071, 0.002, 0.0046], ["Ga", 0.6681, 0.3314, 0.9978], ["Ga", 0.8318, 0.6661, 0.0005], ["Ga", 0.8353, 0.1689, 0.0012], ["N", 0.1655, 0.6657, 0.0159], ["N", 0.3332, 0.9965, 0.0136], ["N", 0.1704, 0.1644, 0.012], ["N", 0.3348, 0.5022, 0.0142], ["N", 0.4993, 0.8317, 0.0169], ["N", 0.4976, 0.3297, 0.0112], ["N", 0.6648, 0.6647, 0.0153], ["N", 0.8337, 0.0003, 0.014], ["N", 0.6709, 0.1721, 0.0162], ["N", 0.8332, 0.4986, 0.0133], ["N", 0.9974, 0.8361, 0.0137], ["N", 0.0048, 0.333, 0.015], ["Ga", 0.1666, 0.6666, 0.0583], ["Ga", 0.3326, 0.9999, 0.0574], ["Ga", 0.1674, 0.1659, 0.0563], ["Ga", 0.334, 0.5003, 0.0575], ["Ga", 0.4999, 0.8326, 0.0592], ["Ga", 0.4995, 0.3324, 0.056], ["Ga", 0.6661, 0.6658, 0.0579], ["Ga", 0.8341, 0.0003, 0.0575], ["Ga", 0.6682, 0.1686, 0.0585], ["Ga", 0.8329, 0.4994, 0.0571], ["Ga", 0.9992, 0.8341, 0.0572], ["Ga", 0.0012, 0.3335, 0.0579], ["N", 0.0, 0.5, 0.0719], ["N", 0.1667, 0.8333, 0.0719], ["N", 0.0, 0.0, 0.0719], ["N", 0.1667, 0.3333, 0.0719], ["N", 0.3333, 0.6667, 0.0719], ["N", 0.3333, 0.1667, 0.0719], ["N", 0.5, 0.5, 0.0719], ["N", 0.6667, 0.8333, 0.0719], ["N", 0.5, 0.0, 0.0719], ["N", 0.6667, 0.3333, 0.0719], ["N", 0.8333, 0.6667, 0.0719], ["N", 0.8333, 0.1667, 0.0719], ["Ga", 0.0, 0.5, 0.1154], ["Ga", 0.1667, 0.8333, 0.1154], ["Ga", 0.0, 0.0, 0.1154], ["Ga", 0.1667, 0.3333, 0.1154], ["Ga", 0.3333, 0.6667, 0.1154], ["Ga", 0.3333, 0.1667, 0.1154], ["Ga", 0.5, 0.5, 0.1154], ["Ga", 0.6667, 0.8333, 0.1154], ["Ga", 0.5, 0.0, 0.1154], ["Ga", 0.6667, 0.3333, 0.1154], ["Ga", 0.8333, 0.6667, 0.1154], ["Ga", 0.8333, 0.1667, 0.1154], ["N", 0.1667, 0.6667, 0.1296], ["N", 0.3333, 1.0, 0.1296], ["N", 0.1667, 0.1667, 0.1296], ["N", 0.3333, 0.5, 0.1296], ["N", 0.5, 0.8333, 0.1296], ["N", 0.5, 0.3333, 0.1296], ["N", 0.6667, 0.6667, 0.1296], ["N", 0.8333, 1.0, 0.1296], ["N", 0.6667, 0.1667, 0.1296], ["N", 0.8333, 0.5, 0.1296], ["N", 0.0, 0.8333, 0.1296], ["N", 1.0, 0.3333, 0.1296], ["Ga", 0.1667, 0.6667, 0.173], ["Ga", 0.3333, 1.0, 0.173], ["Ga", 0.1667, 0.1667, 0.173], ["Ga", 0.3333, 0.5, 0.173], ["Ga", 0.5, 0.8333, 0.173], ["Ga", 0.5, 0.3333, 0.173], ["Ga", 0.6667, 0.6667, 0.173], ["Ga", 0.8333, 1.0, 0.173], ["Ga", 0.6667, 0.1667, 0.173], ["Ga", 0.8333, 0.5, 0.173], ["Ga", 0.0, 0.8333, 0.173], ["Ga", 1.0, 0.3333, 0.173], ["N", 0.0, 0.5, 0.1873], ["N", 0.1667, 0.8333, 0.1873], ["N", 0.0, 0.0, 0.1873], ["N", 0.1667, 0.3333, 0.1873], ["N", 0.3333, 0.6667, 0.1873], ["N", 0.3333, 0.1667, 0.1873], ["N", 0.5, 0.5, 0.1873], ["N", 0.6667, 0.8333, 0.1873], ["N", 0.5, 0.0, 0.1873], ["N", 0.6667, 0.3333, 0.1873], ["N", 0.8333, 0.6667, 0.1873], ["N", 0.8333, 0.1667, 0.1873], ["Ga", 0.0, 0.5, 0.2307], ["Ga", 0.1667, 0.8333, 0.2307], ["Ga", 0.0, 0.0, 0.2307], ["Ga", 0.1667, 0.3333, 0.2307], ["Ga", 0.3333, 0.6667, 0.2307], ["Ga", 0.3333, 0.1667, 0.2307], ["Ga", 0.5, 0.5, 0.2307], ["Ga", 0.6667, 0.8333, 0.2307], ["Ga", 0.5, 0.0, 0.2307], ["Ga", 0.6667, 0.3333, 0.2307], ["Ga", 0.8333, 0.6667, 0.2307], ["Ga", 0.8333, 0.1667, 0.2307], ["N", 0.1667, 0.6667, 0.2449], ["N", 0.3333, 1.0, 0.2449], ["N", 0.1667, 0.1667, 0.2449], ["N", 0.3333, 0.5, 0.2449], ["N", 0.5, 0.8333, 0.2449], ["N", 0.5, 0.3333, 0.2449], ["N", 0.6667, 0.6667, 0.2449], ["N", 0.8333, 1.0, 0.2449], ["N", 0.6667, 0.1667, 0.2449], ["N", 0.8333, 0.5, 0.2449], ["N", 0.0, 0.8333, 0.2449], ["N", 1.0, 0.3333, 0.2449], ["H", 0.3333, 1.0, 0.2676], ["H", 0.1667, 0.1667, 0.2676], ["H", 0.3333, 0.5, 0.2676], ["H", 0.5, 0.8333, 0.2676], ["H", 0.6667, 0.6667, 0.2676], ["H", 0.6667, 0.1667, 0.2676], ["H", 0.8333, 0.5, 0.2676], ["H", 0.0, 0.8333, 0.2676], ["H", 1.0, 0.3333, 0.2676], ["O", 0.8449, 0.6543, 0.6621], ["Ta", 0.4779, 0.862, 0.9375], ["O", 0.2084, 0.3543, 0.9598], ["O", 0.6894, 0.9315, 0.703], ["O", 0.9754, 0.9039, 0.8044], ["Ta", 0.5927, 0.4954, 0.815], ["O", 0.6972, 0.2531, 0.7215], ["O", 0.3027, 0.8454, 0.9204], ["Ta", 0.9373, 0.0151, 0.9169], ["O", 0.6098, 0.9908, 0.767], ["O", 0.196, 0.1369, 0.8322], ["O", 0.2227, 0.6529, 0.833], ["Ta", 0.8487, 0.9081, 0.7035], ["O", 0.1566, 0.0142, 0.9034], ["Ta", 0.1109, 0.9718, 0.8596], ["O", 0.5299, 0.0461, 0.9153], ["O", 0.2183, 0.8676, 0.7623], ["La", 0.8775, 0.1988, 0.8646], ["Ta", 0.3404, 0.0481, 0.9164], ["O", 0.4216, 0.8978, 0.7206], ["O", 0.996, 0.5039, 0.6654], ["O", 0.5887, 0.78, 0.6575], ["O", 0.0467, 0.2392, 0.9071], ["Ta", 0.2005, 0.524, 0.6931], ["O", 0.1412, 0.4167, 0.7841], ["O", 0.4729, 0.9632, 0.6644], ["Ta", 0.7446, 0.1516, 0.7899], ["O", 0.7324, 0.8356, 0.8545], ["O", 0.8195, 0.2044, 0.664], ["O", 0.595, 0.5927, 0.8999], ["O", 0.136, 0.1894, 0.771], ["Ta", 0.5824, 0.29, 0.7476], ["O", 0.6243, 0.6766, 0.7947], ["Ta", 0.7201, 0.1909, 0.9346], ["O", 0.7087, 0.4595, 0.8851], ["O", 0.8814, 0.7042, 0.7671], ["Ta", 0.0538, 0.251, 0.7401], ["O", 0.7157, 0.7016, 0.7072], ["O", 0.5085, 0.5549, 0.8488], ["O", 0.9868, 0.6305, 0.9072], ["Ta", 0.663, 0.6811, 0.9392], ["O", 0.4128, 0.1391, 0.7438], ["La", 0.2909, 0.0057, 0.6988], ["O", 0.1106, 0.3406, 0.8381], ["Ta", 0.3285, 0.8458, 0.8406], ["O", 0.3081, 0.6765, 0.6632], ["O", 0.3396, 0.387, 0.8957], ["O", 0.8889, 0.1943, 0.7619], ["Ta", 0.8097, 0.8091, 0.7827], ["O", 0.8532, 0.2012, 0.9615], ["O", 0.9863, 0.0344, 0.8718], ["O", 0.3342, 0.1037, 0.9548], ["O", 0.5355, 0.5043, 0.6616], ["O", 0.4132, 0.9347, 0.8062], ["O", 0.5088, 0.5266, 0.9579], ["Ta", 0.0065, 0.6886, 0.6907], ["O", 0.9138, 0.9477, 0.6646], ["O", 0.3844, 0.7083, 0.7686], ["Ta", 0.0679, 0.4788, 0.8147], ["O", 0.7869, 0.0469, 0.9127], ["O", 0.2308, 0.4079, 0.7258], ["O", 0.6345, 0.8145, 0.9617], ["O", 0.6679, 0.3001, 0.9575], ["O", 0.1791, 0.3934, 0.6643], ["Ta", 0.5133, 0.4017, 0.8807], ["Ta", 0.8861, 0.5839, 0.87], ["O", 0.002, 0.1015, 0.7152], ["O", 0.5454, 0.7773, 0.9113], ["O", 0.1572, 0.8595, 0.8244], ["O", 0.568, 0.0061, 0.9659], ["O", 0.6381, 0.2402, 0.7841], ["O", 0.0321, 0.5094, 0.961], ["O", 0.8094, 0.2948, 0.902], ["Ta", 0.0672, 0.7903, 0.7875], ["O", 0.8841, 0.3252, 0.8116], ["La", 0.4467, 0.5469, 0.7504], ["O", 0.9691, 0.4913, 0.8541], ["Ta", 0.5704, 0.7285, 0.8701], ["O", 0.5124, 0.3365, 0.8415], ["O", 0.3293, 0.1516, 0.665], ["Ta", 0.4998, 0.8277, 0.6862], ["O", 0.3369, 0.7169, 0.9617], ["O", 0.3769, 0.4138, 0.801], ["O", 0.4526, 0.2289, 0.8997], ["O", 0.6932, 0.3683, 0.6653], ["Ta", 0.4149, 0.8813, 0.7628], ["Ta", 0.1966, 0.2796, 0.8085], ["O", 0.5548, 0.4132, 0.7194], ["O", 0.1403, 0.8155, 0.6624], ["Ta", 0.6729, 0.5304, 0.6876], ["O", 0.2969, 0.9654, 0.8686], ["O", 0.8172, 0.9061, 0.7501], ["O", 0.9918, 0.0267, 0.9567], ["O", 0.2031, 0.5557, 0.913], ["O", 0.9981, 0.3665, 0.7125], ["O", 0.1188, 0.7901, 0.9615], ["O", 0.0352, 0.6102, 0.7924], ["O", 0.9723, 0.7815, 0.8638], ["O", 0.7723, 0.5714, 0.8303], ["O", 0.4694, 0.8218, 0.8587], ["Ta", 0.2057, 0.3915, 0.9204], ["Ta", 0.8327, 0.3404, 0.6897], ["O", 0.5902, 0.4368, 0.7752], ["O", 0.7362, 0.0608, 0.8243], ["O", 0.0031, 0.8371, 0.7105], ["O", 0.7925, 0.6584, 0.9606], ["O", 0.8274, 0.8236, 0.9152], ["Ta", 0.1228, 0.66, 0.9357], ["O", 0.8416, 0.5221, 0.7083], ["O", 0.4009, 0.646, 0.7084], ["O", 0.1383, 0.6532, 0.7103]]}, "structure_after_r2scan": {"lattice_angstrom": [[9.567, 5.524, 0.0], [-9.567, 5.524, 0.0], [0.0, 0.0, 45.026]], "sites_fractional": [["Ga", 0.9994, 0.5022, 0.6227], ["Ga", 0.1659, 0.8349, 0.6218], ["Ga", 0.9892, 0.9962, 0.6269], ["Ga", 0.1687, 0.3412, 0.6249], ["Ga", 0.3328, 0.6702, 0.6226], ["Ga", 0.332, 0.168, 0.625], ["Ga", 0.5033, 0.5033, 0.6221], ["Ga", 0.6616, 0.8316, 0.6199], ["Ga", 0.4965, 0.9986, 0.6235], ["Ga", 0.6662, 0.337, 0.6241], ["Ga", 0.8361, 0.6689, 0.6213], ["Ga", 0.8311, 0.1709, 0.6234], ["N", 0.1646, 0.6672, 0.6083], ["N", 0.3323, 0.0017, 0.6091], ["N", 0.1601, 0.1669, 0.6123], ["N", 0.3364, 0.5039, 0.6092], ["N", 0.4956, 0.8352, 0.6071], ["N", 0.4988, 0.3332, 0.6092], ["N", 0.6701, 0.6685, 0.6076], ["N", 0.8302, 0.0035, 0.6098], ["N", 0.6629, 0.1682, 0.6099], ["N", 0.8329, 0.5002, 0.6082], ["N", 0.9999, 0.8392, 0.6091], ["N", 0.0005, 0.3355, 0.6094], ["Ga", 0.1664, 0.6666, 0.5653], ["Ga", 0.3337, 0.0006, 0.5659], ["Ga", 0.1654, 0.1664, 0.5672], ["Ga", 0.3337, 0.5005, 0.5657], ["Ga", 0.4987, 0.8338, 0.5647], ["Ga", 0.4999, 0.3327, 0.5659], ["Ga", 0.6672, 0.6664, 0.5648], ["Ga", 0.834, 0.0012, 0.5659], ["Ga", 0.6657, 0.1668, 0.5661], ["Ga", 0.8332, 0.4995, 0.5653], ["Ga", 0.0001, 0.8349, 0.5657], ["Ga", 0.0005, 0.3338, 0.5659], ["N", 0.0, 0.5, 0.5513], ["N", 0.1667, 0.8333, 0.5513], ["N", 0.0, 0.0, 0.5513], ["N", 0.1667, 0.3333, 0.5513], ["N", 0.3333, 0.6667, 0.5513], ["N", 0.3333, 0.1667, 0.5513], ["N", 0.5, 0.5, 0.5513], ["N", 0.6667, 0.8333, 0.5513], ["N", 0.5, 0.0, 0.5513], ["N", 0.6667, 0.3333, 0.5513], ["N", 0.8333, 0.6667, 0.5513], ["N", 0.8333, 0.1667, 0.5513], ["Ga", 0.0, 0.5, 0.5078], ["Ga", 0.1667, 0.8333, 0.5078], ["Ga", 0.0, 0.0, 0.5078], ["Ga", 0.1667, 0.3333, 0.5078], ["Ga", 0.3333, 0.6667, 0.5078], ["Ga", 0.3333, 0.1667, 0.5078], ["Ga", 0.5, 0.5, 0.5078], ["Ga", 0.6667, 0.8333, 0.5078], ["Ga", 0.5, 0.0, 0.5078], ["Ga", 0.6667, 0.3333, 0.5078], ["Ga", 0.8333, 0.6667, 0.5078], ["Ga", 0.8333, 0.1667, 0.5078], ["N", 0.1667, 0.6667, 0.4936], ["N", 0.3333, 1.0, 0.4936], ["N", 0.1667, 0.1667, 0.4936], ["N", 0.3333, 0.5, 0.4936], ["N", 0.5, 0.8333, 0.4936], ["N", 0.5, 0.3333, 0.4936], ["N", 0.6667, 0.6667, 0.4936], ["N", 0.8333, 1.0, 0.4936], ["N", 0.6667, 0.1667, 0.4936], ["N", 0.8333, 0.5, 0.4936], ["N", 0.0, 0.8333, 0.4936], ["N", 1.0, 0.3333, 0.4936], ["Ga", 0.1667, 0.6667, 0.4501], ["Ga", 0.3333, 1.0, 0.4501], ["Ga", 0.1667, 0.1667, 0.4501], ["Ga", 0.3333, 0.5, 0.4501], ["Ga", 0.5, 0.8333, 0.4501], ["Ga", 0.5, 0.3333, 0.4501], ["Ga", 0.6667, 0.6667, 0.4501], ["Ga", 0.8333, 1.0, 0.4501], ["Ga", 0.6667, 0.1667, 0.4501], ["Ga", 0.8333, 0.5, 0.4501], ["Ga", 0.0, 0.8333, 0.4501], ["Ga", 1.0, 0.3333, 0.4501], ["N", 0.0, 0.5, 0.4359], ["N", 0.1667, 0.8333, 0.4359], ["N", 0.0, 0.0, 0.4359], ["N", 0.1667, 0.3333, 0.4359], ["N", 0.3333, 0.6667, 0.4359], ["N", 0.3333, 0.1667, 0.4359], ["N", 0.5, 0.5, 0.4359], ["N", 0.6667, 0.8333, 0.4359], ["N", 0.5, 0.0, 0.4359], ["N", 0.6667, 0.3333, 0.4359], ["N", 0.8333, 0.6667, 0.4359], ["N", 0.8333, 0.1667, 0.4359], ["Ga", 0.0, 0.5, 0.3924], ["Ga", 0.1667, 0.8333, 0.3924], ["Ga", 0.0, 0.0, 0.3924], ["Ga", 0.1667, 0.3333, 0.3924], ["Ga", 0.3333, 0.6667, 0.3924], ["Ga", 0.3333, 0.1667, 0.3924], ["Ga", 0.5, 0.5, 0.3924], ["Ga", 0.6667, 0.8333, 0.3924], ["Ga", 0.5, 0.0, 0.3924], ["Ga", 0.6667, 0.3333, 0.3924], ["Ga", 0.8333, 0.6667, 0.3924], ["Ga", 0.8333, 0.1667, 0.3924], ["N", 0.1667, 0.6667, 0.3782], ["N", 0.3333, 1.0, 0.3782], ["N", 0.1667, 0.1667, 0.3782], ["N", 0.3333, 0.5, 0.3782], ["N", 0.5, 0.8333, 0.3782], ["N", 0.5, 0.3333, 0.3782], ["N", 0.6667, 0.6667, 0.3782], ["N", 0.8333, 1.0, 0.3782], ["N", 0.6667, 0.1667, 0.3782], ["N", 0.8333, 0.5, 0.3782], ["N", 0.0, 0.8333, 0.3782], ["N", 1.0, 0.3333, 0.3782], ["H", 0.3333, 1.0, 0.3555], ["H", 0.1667, 0.1667, 0.3555], ["H", 0.3333, 0.5, 0.3555], ["H", 0.5, 0.8333, 0.3555], ["H", 0.6667, 0.6667, 0.3555], ["H", 0.6667, 0.1667, 0.3555], ["H", 0.8333, 0.5, 0.3555], ["H", 0.0, 0.8333, 0.3555], ["H", 1.0, 0.3333, 0.3555], ["Ga", 0.0037, 0.4964, 0.0015], ["Ga", 0.1625, 0.8273, 0.0005], ["Ga", 0.0, 0.0004, 0.9972], ["Ga", 0.1711, 0.3323, 0.0], ["Ga", 0.3343, 0.669, 0.0019], ["Ga", 0.3342, 0.1563, 0.9951], ["Ga", 0.4996, 0.4992, 0.9982], ["Ga", 0.6652, 0.8313, 0.0024], ["Ga", 0.5081, 0.0007, 0.004], ["Ga", 0.6696, 0.3296, 0.9969], ["Ga", 0.8324, 0.6647, 0.0005], ["Ga", 0.8364, 0.1672, 0.0009], ["N", 0.1669, 0.6651, 0.0158], ["N", 0.3342, 0.9954, 0.0131], ["N", 0.1717, 0.1628, 0.012], ["N", 0.3359, 0.5015, 0.0139], ["N", 0.5005, 0.831, 0.0167], ["N", 0.4989, 0.3281, 0.0104], ["N", 0.6649, 0.6631, 0.0151], ["N", 0.8349, 0.9988, 0.0138], ["N", 0.6718, 0.1709, 0.0157], ["N", 0.834, 0.4969, 0.0129], ["N", 0.9985, 0.8345, 0.0136], ["N", 0.0056, 0.3311, 0.015], ["Ga", 0.1668, 0.6667, 0.0583], ["Ga", 0.3328, 0.9999, 0.0572], ["Ga", 0.1676, 0.1656, 0.0563], ["Ga", 0.3341, 0.5003, 0.0574], ["Ga", 0.5, 0.8326, 0.059], ["Ga", 0.4996, 0.3321, 0.0558], ["Ga", 0.666, 0.6657, 0.0578], ["Ga", 0.8342, 0.0001, 0.0574], ["Ga", 0.6683, 0.1686, 0.0582], ["Ga", 0.8328, 0.4991, 0.057], ["Ga", 0.9993, 0.834, 0.0571], ["Ga", 0.0012, 0.3331, 0.0579], ["N", 0.0, 0.5, 0.0719], ["N", 0.1667, 0.8333, 0.0719], ["N", 0.0, 0.0, 0.0719], ["N", 0.1667, 0.3333, 0.0719], ["N", 0.3333, 0.6667, 0.0719], ["N", 0.3333, 0.1667, 0.0719], ["N", 0.5, 0.5, 0.0719], ["N", 0.6667, 0.8333, 0.0719], ["N", 0.5, 0.0, 0.0719], ["N", 0.6667, 0.3333, 0.0719], ["N", 0.8333, 0.6667, 0.0719], ["N", 0.8333, 0.1667, 0.0719], ["Ga", 0.0, 0.5, 0.1154], ["Ga", 0.1667, 0.8333, 0.1154], ["Ga", 0.0, 0.0, 0.1154], ["Ga", 0.1667, 0.3333, 0.1154], ["Ga", 0.3333, 0.6667, 0.1154], ["Ga", 0.3333, 0.1667, 0.1154], ["Ga", 0.5, 0.5, 0.1154], ["Ga", 0.6667, 0.8333, 0.1154], ["Ga", 0.5, 0.0, 0.1154], ["Ga", 0.6667, 0.3333, 0.1154], ["Ga", 0.8333, 0.6667, 0.1154], ["Ga", 0.8333, 0.1667, 0.1154], ["N", 0.1667, 0.6667, 0.1296], ["N", 0.3333, 1.0, 0.1296], ["N", 0.1667, 0.1667, 0.1296], ["N", 0.3333, 0.5, 0.1296], ["N", 0.5, 0.8333, 0.1296], ["N", 0.5, 0.3333, 0.1296], ["N", 0.6667, 0.6667, 0.1296], ["N", 0.8333, 1.0, 0.1296], ["N", 0.6667, 0.1667, 0.1296], ["N", 0.8333, 0.5, 0.1296], ["N", 0.0, 0.8333, 0.1296], ["N", 1.0, 0.3333, 0.1296], ["Ga", 0.1667, 0.6667, 0.173], ["Ga", 0.3333, 1.0, 0.173], ["Ga", 0.1667, 0.1667, 0.173], ["Ga", 0.3333, 0.5, 0.173], ["Ga", 0.5, 0.8333, 0.173], ["Ga", 0.5, 0.3333, 0.173], ["Ga", 0.6667, 0.6667, 0.173], ["Ga", 0.8333, 1.0, 0.173], ["Ga", 0.6667, 0.1667, 0.173], ["Ga", 0.8333, 0.5, 0.173], ["Ga", 0.0, 0.8333, 0.173], ["Ga", 1.0, 0.3333, 0.173], ["N", 0.0, 0.5, 0.1873], ["N", 0.1667, 0.8333, 0.1873], ["N", 0.0, 0.0, 0.1873], ["N", 0.1667, 0.3333, 0.1873], ["N", 0.3333, 0.6667, 0.1873], ["N", 0.3333, 0.1667, 0.1873], ["N", 0.5, 0.5, 0.1873], ["N", 0.6667, 0.8333, 0.1873], ["N", 0.5, 0.0, 0.1873], ["N", 0.6667, 0.3333, 0.1873], ["N", 0.8333, 0.6667, 0.1873], ["N", 0.8333, 0.1667, 0.1873], ["Ga", 0.0, 0.5, 0.2307], ["Ga", 0.1667, 0.8333, 0.2307], ["Ga", 0.0, 0.0, 0.2307], ["Ga", 0.1667, 0.3333, 0.2307], ["Ga", 0.3333, 0.6667, 0.2307], ["Ga", 0.3333, 0.1667, 0.2307], ["Ga", 0.5, 0.5, 0.2307], ["Ga", 0.6667, 0.8333, 0.2307], ["Ga", 0.5, 0.0, 0.2307], ["Ga", 0.6667, 0.3333, 0.2307], ["Ga", 0.8333, 0.6667, 0.2307], ["Ga", 0.8333, 0.1667, 0.2307], ["N", 0.1667, 0.6667, 0.2449], ["N", 0.3333, 1.0, 0.2449], ["N", 0.1667, 0.1667, 0.2449], ["N", 0.3333, 0.5, 0.2449], ["N", 0.5, 0.8333, 0.2449], ["N", 0.5, 0.3333, 0.2449], ["N", 0.6667, 0.6667, 0.2449], ["N", 0.8333, 1.0, 0.2449], ["N", 0.6667, 0.1667, 0.2449], ["N", 0.8333, 0.5, 0.2449], ["N", 0.0, 0.8333, 0.2449], ["N", 1.0, 0.3333, 0.2449], ["H", 0.3333, 1.0, 0.2676], ["H", 0.1667, 0.1667, 0.2676], ["H", 0.3333, 0.5, 0.2676], ["H", 0.5, 0.8333, 0.2676], ["H", 0.6667, 0.6667, 0.2676], ["H", 0.6667, 0.1667, 0.2676], ["H", 0.8333, 0.5, 0.2676], ["H", 0.0, 0.8333, 0.2676], ["H", 1.0, 0.3333, 0.2676], ["O", 0.8532, 0.6593, 0.6624], ["Ta", 0.4844, 0.8592, 0.937], ["O", 0.212, 0.3463, 0.9601], ["O", 0.7002, 0.9318, 0.7056], ["O", 0.9891, 0.8994, 0.8124], ["Ta", 0.6047, 0.5014, 0.8143], ["O", 0.7057, 0.2562, 0.7198], ["O", 0.3079, 0.841, 0.9197], ["Ta", 0.9491, 0.0063, 0.9162], ["O", 0.6046, 0.9823, 0.7677], ["O", 0.2112, 0.1359, 0.8315], ["O", 0.2236, 0.6353, 0.8295], ["Ta", 0.8633, 0.912, 0.7067], ["O", 0.1557, 0.0072, 0.9024], ["Ta", 0.1079, 0.957, 0.8559], ["O", 0.5367, 0.0394, 0.9142], ["O", 0.2099, 0.8492, 0.7638], ["La", 0.8929, 0.1849, 0.8646], ["Ta", 0.3368, 0.039, 0.915], ["O", 0.4259, 0.8964, 0.7208], ["O", 0.9985, 0.509, 0.6645], ["O", 0.605, 0.7926, 0.658], ["O", 0.0592, 0.2339, 0.9059], ["Ta", 0.219, 0.5307, 0.6936], ["O", 0.1274, 0.398, 0.782], ["O", 0.486, 0.9707, 0.6647], ["Ta", 0.7637, 0.1392, 0.7847], ["O", 0.7304, 0.8291, 0.8516], ["O", 0.8303, 0.2087, 0.6638], ["O", 0.606, 0.5891, 0.8988], ["O", 0.1337, 0.1785, 0.7717], ["Ta", 0.5959, 0.2891, 0.748], ["O", 0.6378, 0.6846, 0.7959], ["Ta", 0.7246, 0.186, 0.9338], ["O", 0.7113, 0.4453, 0.8861], ["O", 0.8824, 0.7279, 0.7721], ["Ta", 0.0752, 0.2643, 0.7408], ["O", 0.7232, 0.701, 0.7089], ["O", 0.5064, 0.5477, 0.8483], ["O", 0.9943, 0.6157, 0.9072], ["Ta", 0.6646, 0.6779, 0.9386], ["O", 0.4261, 0.1354, 0.7453], ["La", 0.3045, 0.0132, 0.6986], ["O", 0.1249, 0.3389, 0.8373], ["Ta", 0.3232, 0.8289, 0.8402], ["O", 0.3212, 0.6838, 0.6635], ["O", 0.3514, 0.3861, 0.8967], ["O", 0.8884, 0.2068, 0.7545], ["Ta", 0.8172, 0.8549, 0.7921], ["O", 0.8545, 0.1929, 0.961], ["O", 0.9881, 0.0245, 0.8701], ["O", 0.3352, 0.0984, 0.9535], ["O", 0.5459, 0.5101, 0.6618], ["O", 0.4157, 0.9255, 0.8073], ["O", 0.5099, 0.524, 0.9572], ["Ta", 0.016, 0.6922, 0.6908], ["O", 0.9217, 0.951, 0.667], ["O", 0.3838, 0.7025, 0.7669], ["Ta", 0.0628, 0.4638, 0.8142], ["O", 0.7996, 0.0411, 0.9119], ["O", 0.2512, 0.4142, 0.7262], ["O", 0.6363, 0.8123, 0.9613], ["O", 0.6739, 0.2974, 0.9563], ["O", 0.1911, 0.401, 0.6643], ["Ta", 0.5195, 0.3945, 0.8798], ["Ta", 0.8886, 0.5723, 0.8709], ["O", 0.0168, 0.1081, 0.7169], ["O", 0.5514, 0.7698, 0.9112], ["O", 0.1501, 0.8294, 0.8258], ["O", 0.57, 0.0033, 0.9655], ["O", 0.6666, 0.2412, 0.782], ["O", 0.0394, 0.5045, 0.9615], ["O", 0.8185, 0.2843, 0.9007], ["Ta", 0.051, 0.7675, 0.7884], ["O", 0.8796, 0.2836, 0.8149], ["La", 0.488, 0.5692, 0.7488], ["O", 0.9696, 0.4812, 0.8526], ["Ta", 0.5731, 0.7191, 0.8697], ["O", 0.5212, 0.3374, 0.8403], ["O", 0.3364, 0.1565, 0.6648], ["Ta", 0.5155, 0.837, 0.6868], ["O", 0.3393, 0.7141, 0.9613], ["O", 0.3873, 0.4139, 0.798], ["O", 0.4524, 0.217, 0.8974], ["O", 0.701, 0.3713, 0.6654], ["Ta", 0.4055, 0.8726, 0.7628], ["Ta", 0.2095, 0.2765, 0.8079], ["O", 0.5652, 0.4135, 0.7197], ["O", 0.149, 0.8227, 0.6627], ["Ta", 0.6823, 0.5322, 0.6879], ["O", 0.293, 0.9529, 0.8676], ["O", 0.8317, 0.9126, 0.7536], ["O", 0.9986, 0.0206, 0.9564], ["O", 0.2119, 0.5507, 0.9131], ["O", 0.0175, 0.3761, 0.7114], ["O", 0.1231, 0.7853, 0.9611], ["O", 0.0133, 0.5811, 0.7919], ["O", 0.9724, 0.7697, 0.8663], ["O", 0.7782, 0.5676, 0.832], ["O", 0.4623, 0.8027, 0.8594], ["Ta", 0.2148, 0.3869, 0.9207], ["Ta", 0.8474, 0.3461, 0.6894], ["O", 0.6104, 0.4393, 0.7755], ["O", 0.8083, 0.0176, 0.8082], ["O", 0.0117, 0.8381, 0.7115], ["O", 0.7941, 0.6577, 0.9607], ["O", 0.8332, 0.8165, 0.9148], ["Ta", 0.1313, 0.6543, 0.9361], ["O", 0.8527, 0.526, 0.7084], ["O", 0.4192, 0.6524, 0.7078], ["O", 0.1501, 0.6557, 0.7092]]}, "definitions": "The barrier for holes is the channel's valence edge less the insulator's, and that for electrons is the insulator's conduction edge less the channel's. By our own rule, the glass's valence edge passes over one filled level for every 20 anions, which in oxides usually puts it 0.2 to 0.7 eV under the highest, and with nitrogen can put it further. Its conduction edge passes over up to as many empty levels that are spread over fewer than ten atoms.", "run_times": ["r²SCAN and HSE06 on the channel's crystal (4 atoms): 11 s on 16 vCPUs (Intel Xeon).", "melt, quench and vibrations of the glass with PET-MAD, 6 runs (102 atoms): 1,970 to 2,643 s each on 4 vCPUs (AMD EPYC).", "r²SCAN relaxation of the glass in the DFT code, 6 runs (102 atoms): 142 to 890 s each on 16 vCPUs (AMD EPYC, Intel Xeon).", "levels of the glass in the DFT code, once with HSE06 and twice with dielectric-dependent PBE0, 6 runs (102 atoms): 246 to 553 s each on 16 vCPUs (AMD EPYC).", "melt and quench of the insulator on the channel with PET-MAD, 10 runs (279 atoms): 1,236 to 3,667 s each on 16 vCPUs (AMD EPYC).", "r²SCAN relaxation of the stack in the DFT code, 10 runs (369 atoms): 382 to 1,884 s each on 16 vCPUs (AMD EPYC, Intel Xeon)."]}